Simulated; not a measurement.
{"formula": "Cu2BS3", "space_group": "Cc", "property": "surface energy and work function", "of": {"face": "(1 1 0)", "terminations": ["Cu, with S at 0.38 Å and Cu at 0.81 Å beneath it as cut", "CuS, with CuS at 0.82 Å and S at 1.54 Å beneath it as cut"]}, "method": {"name": "r²SCAN on a slab", "program": "dft", "known_error": "In our r²SCAN tests, work functions were 0.2 eV too low on average and up to 0.7 (37 faces of 16 crystals), and five elements' mean surface energies within 21% of measurement; compounds' are untested."}, "notes": ["The surface stress is rough: in our test on one face of a metal, it went from 0.8 to 1.9 N/m with the mesh and the thickness.", "The cut breaks 14.0 Cu–S (2.23 to 2.31 Å) bonds per nm², for the two new faces together.", "The slab's two sides differ, so its energy and stress are their means, and any pair of numbers is in the order of the terminations.", "The slab is bare and stoichiometric. A learned potential (PET-OMat) chose its cut and starting positions, from which r²SCAN relaxed it, with its middle held. A reconstruction may have been missed, and no other thickness was tried."], "structure": {"cell": {"a": 6.035, "b": 10.742, "c": 5.873, "beta": 107.24}, "sites": [["Cu", "4a", 0, 0.0911, 0], ["Cu", "4a", -0.0001, 0.2518, 0.5003], ["B", "4a", 0.0122, 0.4249, 0.0125], ["S", "4a", 0.3428, 0.4193, 0.1058], ["S", "4a", 0.3894, 0.2235, 0.6057], ["S", "4a", 0.3974, 0.0683, 0.1546]], "relaxed_in": "r²SCAN", "starting_structure": "a guess, made by putting other elements into another crystal's structure, and relaxing or resizing it with learned potentials", "slab": {"atoms": 36, "thickness_A": 15.2, "surface_cell": {"a": 5.87, "b": 6.16, "gamma": 98.3}}}, "values": {"mean_surface_energy_J_per_m2": 0.63, "work_function_eV": [5.56, 5.36], "mean_tensile_surface_stress_averaged_over_directions_N_per_m": 0.3, "outer_atoms_move_out_from_slab_middle_A": [{"Cu": -0.71}, {"Cu": -0.69, "S": -0.19}]}, "ground_state": {"method": "r²SCAN", "program": "dft", "energy_above_hull_meV_per_atom": 2, "magnetic_order": "none"}, "notes_on_the_results": {"notes": ["Another cut of this face gives 0.62 J/m², as the mean of its two sides.", "The remaining notes are on the crystal's structure and ground state.", "An estimate puts this formula's other structure higher. It rests on a stored DFT result in the DFT code's r²SCAN+rVV10, shifted by a fit to the scale of the DFT code's r²SCAN. Only the shift depends on a structure that a learned potential relaxed."]}, "run_times": {"this_property": ["The learned potential PET-OMat, first guess at the structure, which DFT may not use (12 atoms): 18 s on 4 vCPUs (AMD EPYC).", "The learned potential PET-OMat, screening and relaxations of candidate slabs, 3 runs (at most 112 atoms): from 69 s (1 face) to 5.8 min (14 faces) on 16 vCPUs (AMD EPYC), summing to 9.8 min.", "r²SCAN relaxation in a fixed cell, 4 runs (cell with vacuum): from 43 s (24 atoms, 42 k-points, 5 steps) to 8.6 min (72 atoms, 24 k-points, 6 steps) on 16 vCPUs (Intel Xeon), summing to 12 min.", "r²SCAN single point, 8 runs: from 33 s (12 atoms, 972 k-points) to 5.1 min (72 atoms, 45 k-points, cell with vacuum) on 16 vCPUs (Intel Xeon), summing to 15 min.", "Together these used 9.9 vCPU-hours.", "These runs were for 4 cuts of its faces together."]}}